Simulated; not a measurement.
{"formula": "HgNi2TeO6", "space_group": "R3", "property": "relaxed structure and formation energy", "method": {"name": "r²SCAN+U (U = 2.4 eV on Ni)", "program": "dft", "known_error": "On oxides and halides with a U in our tests, it missed measured formation enthalpies by 0.03 eV per atom and volumes by 1% on average. Its competing phases and elements may have used any of our builds. Put on one zero, their energies agreed within 0.13 meV per atom in nine of ten, but about one magnetic run in fifty ended in another state."}, "notes": ["A learned potential took the relaxation's first steps, and DFT finished it. No distortion of lower symmetry was looked for, except any that an order of spins or orbitals brings, so the crystal may be unstable against one.", "The values with spin–orbit coupling rest on a further run, with no atom moved and the spins started along c. All the others leave it out.", "The hull is built from a list of measured and predicted phases of these elements, in the same method. Most of those were relaxed by a learned potential and then loosely by DFT, which in a few left the potential's cell as it was.", "The energies of the metals with a U, and of O₂, F₂ and Cl₂, each have a shift that is fitted to measured formation enthalpies.", "A label such as Ni1 counts that element's sites, in the structure's order.", "Our list of phases has no other structure of this formula, so none was compared.", "In our tests on oxides of divalent Mn or Ni, the gap in r²SCAN with a U was mostly too narrow, by up to 1.8 eV.", "r²SCAN+U can choose the wrong magnetic order, or give one to a crystal that really has none."], "structure": {"cell": {"a": 5.296, "c": 14.253}, "sites": [["Hg", "3a", 0, 0, 0], ["Ni", "3a", 0, 0, 0.2215], ["Ni", "3a", 0, 0, 0.7378], ["Te", "3a", 0, 0, 0.5361], ["O", "9b", 0.0145, 0.3423, 0.1397], ["O", "9b", 0.082, 0.7176, 0.2944]], "relaxed_in": "r²SCAN+U (U = 2.4 eV on Ni)", "before_relaxation": {"source": "a calculated one from the Alexandria database", "space_group": "R3", "cell": {"a": 5.361, "c": 14.444}, "sites": [["Hg", "3a", 0, 0, 0], ["Ni", "3a", 0, 0, 0.2223], ["Ni", "3a", 0, 0, 0.7386], ["Te", "3a", 0, 0, 0.536], ["O", "9b", 0.0146, 0.3414, 0.1394], ["O", "9b", 0.0822, 0.7175, 0.294]]}}, "values": {"formation_energy_eV_per_atom": -1.075, "energy_above_hull_meV_per_atom": 32, "band_gap_eV": 1.23, "gap_is_direct": false, "least_direct_gap_eV": 1.43, "density_g_per_cm3": 7.79, "volume_Å3_per_atom": 11.54, "magnetic_order": "ferrimagnetic", "kind_of_order_is_decided_in_this_method": true, "net_moment_μB_per_formula_unit": 0.0, "formation_energy_with_spin_orbit_eV_per_atom": -1.066, "band_gap_with_spin_orbit_eV": 1.18, "dimensions_of_bonding": 3, "is_polar": true, "nearest_neighbours_Å": {"Te–O": 1.93, "Ni–O": 2.04, "Hg–O": 2.19}, "neighbours": {"Hg": "6 O (3 at 2.19 and 3 at 2.67 Å)", "Ni1": "6 O (3 at 2.04 and 3 at 2.12 Å) [NiO₆ octahedron, angles 77 to 96°]", "Ni2": "6 O (3 at 2.07 and 3 at 2.16 Å) [NiO₆ octahedron, angles 73 to 99°]", "Te": "6 O (3 at 1.93 and 3 at 1.98 Å) [TeO₆ octahedron, angles 81 to 100°]", "O1": "1 Te at 1.93 Å, 2 Ni at 2.07 and 2.12 Å and 1 Hg at 2.67 Å", "O2": "1 Te at 1.98 Å, 2 Ni at 2.04 and 2.16 Å and 1 Hg at 2.19 Å"}, "shortest_distances_of_other_pairs_Å": {"Hg–Ni": 3.16, "Ni–Ni": 3.73}, "lowest_mixture_of_other_formulas": [{"formula": "Ni3TeO6", "space_group": "R3", "share_of_atoms": 0.667, "formation_energy_eV_per_atom": -1.263, "structure_is_from": "the Materials Project"}, {"formula": "Hg3TeO6", "space_group": "Ia-3", "share_of_atoms": 0.333, "formation_energy_eV_per_atom": -0.797, "structure_is_from": "the Materials Project"}], "energy_above_that_mixture_meV_per_atom": 32}, "notes_on_the_results": {"notes": ["Through its 6 O, Hg shares a face with 1 Ni, edges with 3 Ni, and corners with 3 Ni and 6 Te. Through its 6 O, Ni1 shares a face with 1 Hg, edges with 3 Te, and corners with 3 Hg and 6 Ni (Ni–O–Ni 126 to 146°). Through its 6 O, Ni2 shares a face with 1 Te, edges with 3 Hg, and corners with 6 Ni (Ni–O–Ni 126 to 146°) and 3 Te. Through its 6 O, Te shares a face with 1 Ni, edges with 3 Ni, and corners with 6 Hg and 3 Ni.", "The formation energy is relative to solid Hg, Ni's fitted energy, trigonal Te and O₂'s fitted energy.", "Its opposed Ni moments are equal, as in an antiferromagnet, and it counts as ferrimagnetic only because no symmetry relates their sites.", "Occupations of the d shells' natural orbitals, out of 1 for each spin, with U = 2.4 eV on Ni: Ni1, majority 1.00 × 3, 0.99 × 2 and minority 1.00 × 2, 0.99, 0.15 × 2; Ni2, majority 1.00 × 3, 0.99 × 2 and minority 1.00 × 3, 0.13 × 2.", "The band gap is indirect, from the zone-boundary point k = (0, 0, 1.5) to Γ. Both edges of the gap belong to the spin of the positive moments. The least direct gap within one spin lies at Γ. Here k is in the reciprocal axes of the conventional cell."]}, "run_times": {"relaxation_and_ground_state": ["The learned potential PET-OMat, first guess at the structure, which DFT may not use (10 atoms): 6 s on 4 vCPUs (AMD EPYC).", "r²SCAN+U single point, 10 runs: from 13 s (10 atoms, 98 k-points, light settings) to 50 s (10 atoms, 7×7×7 k-mesh, spin-polarised) on 4 vCPUs (Intel Xeon), summing to 3.7 min.", "r²SCAN+U single point, 4 runs (20 atoms, spin-polarised, light settings): from 13 s (54 k-points) to 23 s (64 k-points) on 16 vCPUs (Intel Xeon), summing to 74 s.", "r²SCAN+U relaxation, 3 runs (spin-polarised): from 16 s (10 atoms, 196 k-points, 7 steps) to 20 s (20 atoms, 49 k-points, 6 steps) on 16 vCPUs (Intel Xeon), summing to 53 s.", "r²SCAN+U single point with band energies, 3 runs (10 atoms, 7×7×7 k-mesh, spin-polarised): from 9 s (bands at 7 k-points) to 20 s (bands at 92 k-points) on 16 vCPUs, summing to 40 s.", "r²SCAN+U single point with band energies (10 atoms, 4×4×4 k-mesh, bands at 14 k-points, spin-polarised): 23 s on 4 vCPUs (Intel Xeon).", "r²SCAN+U+SOC single point with band energies (10 atoms, 4×4×4 k-mesh, bands at 14 k-points): 58 s on 4 vCPUs (Intel Xeon).", "Together these used 65 vCPU-minutes."]}}